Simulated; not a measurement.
{"title": "Selective deposition: binding and first reactions of Mo(MeCp)(CO)₂(NO) [dicarbonyl(methylcyclopentadienyl)(nitrosyl)molybdenum] on TiN(111), with a full layer of O in the places of the next N, and H on one O in three", "notation": "A star marks what is bound to the surface. MeCp is methylcyclopentadienyl, CO is carbonyl and NO is nitrosyl.", "series": [{"series": "Selective deposition: Mo(MeCp)(CO)₂(NO) [dicarbonyl(methylcyclopentadienyl)(nitrosyl)molybdenum] on each surface", "what_changes": "the surface"}, {"series": "Selective deposition: each precursor on TiN(111), with a full layer of O in the places of the next N, and H on one O in three", "what_changes": "the precursor"}], "method": {"slab": "The slab was cut from the bulk crystal, with 7 atomic layers, of which 4 are Ti. The lowest 3 are held at the bulk's places. A held layer of O covers its back. For this record DFT relaxed all but the 48 held atoms of the slab's 112 (Ti₄₈N₃₆H₄O₂₄), in a periodic cell of 10.35 by 10.35 Å at 120° (0.93 nm²) that is 32.5 Å high.", "dft": "Plane-wave PAW DFT, with a cutoff of 540 eV (around which the plane waves fade out), a 3×3 mesh of k-points shifted from Γ by 0.5 and 0.5 of a step, Gaussian smearing of 0.2 eV and a dipole correction. Each gas is one molecule in a box, at the same cutoff. Structures were converged on r²SCAN+rVV10's own forces, to 0.03 eV/Å unless a doubt says otherwise, by our optimiser, in which a learned potential only chooses the next point. Each energy is then a single point with a search for lower electronic states, magnetic ones included. The values in optB88-vdW, rev-vdW-DF2 and RPBE are such single points on r²SCAN+rVV10's structures, and not those methods' own minima or saddles. RPBE has no dispersion term, so can put a state that dispersion binds, as it does a large adsorbed molecule, far too high.", "search_for_poses": "Poses of the whole molecule were proposed by the learned potential PET-MAD-S 1.6.0 and another learned potential, from 240 starts and by brief heating. DFT relaxed 7 of the lowest. The bound state is the lowest that stayed whole, of those and of the reactions' own starts, and a lower one may exist.", "search_for_reactions": "The sorts of reaction were chosen by rule, from the molecule's groups and the face's sites. Each was searched with the potential PET-MAD (PET-MAD-S 1.6, learned from r²SCAN without spin), with D3(BJ) added, from many docked starts at a few sites of each kind and from the lowest poses, by climbing from half-made bonds and by driving them. DFT followed the likeliest paths of the likeliest sorts, going by their tops and by how firmly their products are held. A product is its own path's, and a lower one may lie at another site. A saddle has a negative curvature in DFT, and was followed down on both sides. No barrier was searched for between the gas, the bound state and a path's own start. A lower path, or another reaction altogether, may exist.", "warnings": "The optimiser's points go through the program's interface for dynamics, which can warn of a trajectory's energy whenever the search jumps to an unrelated structure. A real change of electronic state at a given structure shows against its single point, and is then listed as a doubt.", "states": "All of these are r²SCAN+rVV10's, unless a key names another method. An atom's number is its place in the cell, and a bonded neighbour is any atom within about 1.3 times the sum of the covalent radii, which at a saddle can be a mere contact. Energies count from the surface before the step, with any arriving gas far away. An imaginary wavenumber is from DFT's curvature along a direction that the optimiser's model gave, so its size is a lower limit. Where a molecule has no bound empty level, its LUMO is a state of its box. The dipole is the whole cell's, and is positive where its positive end is on top. Lists of vibrations hold the other atoms still, and so can give a smaller imaginary one. Positions are those of the molecule and the atoms that hold it, with the vacuum along +z."}, "known_errors": ["This method's transition states missed our check against measurements: r²SCAN+rVV10 put 18 of 19, mostly of small molecules on silicon and metals, lower against the gas than experiments do, and was off by 0.38 eV on average (76% of their mean size, or 3.7 decades in a rate at 250 °C), and rev-vdW-DF2 by 0.30 eV (59%). A second check judged r²SCAN+rVV10's mean errors by pass marks that we fixed beforehand. Its measurements are mostly of small molecules, and its desorptions mostly of weakly bound ones, near 200 K. The 55 free-energy barriers to desorption from metals were 22% off, mostly too high, which passes, but is no better than guessing one value for all (rev-vdW-DF2 was 30% off, mostly too low, and misses). Without Au and Ag r²SCAN+rVV10's error is 32%, which would miss. The 31 on bare oxides and graphite were 18% off, which passes (rev-vdW-DF2 was 29% off, and misses). The 20 prefactors of desorption were 1.5 decades off, mostly too high, which only just passes, but is no better than guessing one value for all. The 16 free-energy barriers to a first reaction on metals were 26% off, mostly too low, which misses (rev-vdW-DF2 was 26% off, mostly too low, and misses). The 14 free-energy barriers to a layer's decomposition on metals were 51% off, mostly too high, which misses, and is no better than guessing one value for all (rev-vdW-DF2 was 50% off, and misses). The worst was four times too high, in a perfect layer that left its fragments no free site, and 3 more layers gave no value. The 10 chances that a precursor reacts at a collision were 4.2 decades off, too high in 8, which misses, and is no better than guessing one value for all (rev-vdW-DF2 was 4.0 decades off, too high in 8, and misses). About half of those references are our estimates from the dose that saturates a face, whereas the calculation is for its best site. The 12 chances that H₂ or CH₄ reacts at a collision with a metal were 1.6 decades off, too high in 12, which passes (rev-vdW-DF2 was 1.0 decades off, too high in 10, and passes). The 43 full layers' densities were 27% off, which misses. On metals the outcome was right for 42 of 43 molecules that react on heating, and 18 of 27 that leave whole, which misses. Another 5 of its slowest cases hadn't ended. No rate was checked for a precursor of Mo, Ru or Hf, on a native oxide, or for any precursor on a layer.", "In r²SCAN+rVV10, 39 bound states moved by 0.02 eV on average (1% of the binding), and by 0.2 eV at most. The tops of 34 fastest reactions moved by 0.11 eV (11% of the barrier): four were lower by 0.1 to 0.5 eV, and three were higher, the worst by 0.8 and 1.2 eV. Once a slower reaction's top fell by 0.5 eV, which made it the fastest. Both searches share their potentials and their rules for sites, so they can miss the same path.", "Outside the rates, energies are electronic ones, extrapolated to no smearing, with no zero-point, thermal or entropy terms and no spin–orbit coupling. They hold for this slab and coverage, and the slab's size wasn't varied for this case.", "The face is one ideal slab, without steps, defects or impurities other than any that its description names, and it carries one such molecule in each cell.", "These are calculated steps on ideal slabs, and no forecast of whether or where a film grows, even where the methods agree. A rule that we built on such steps called 22 of 50 published cases of selective deposition rightly (44%), where always saying “no selectivity” gets 25.", "Our oxidised TiN ends in a closed, ordered layer, in which each O is bonded to three Ti, with no terminal OH or open Ti. In r²SCAN+rVV10 at 250 °C, eight inhibitors reacted 3 to 26 decades more slowly on it than on our amorphous TiO₂, so a real, disordered oxide on TiN may be far more reactive."], "doubts": ["The full, ordered layer is an idealised ending."], "binding": {"value": {"quantity": "adsorption energy, which is negative where it binds. With its sign turned it's the barrier to desorption, if none lies in the way of adsorption", "eV": {"r²SCAN+rVV10": -0.92, "optB88-vdW": -1.03, "rev-vdW-DF2": -0.8, "RPBE": 0.11}, "agreement": "The slab's 3 methods with dispersion agree on the sign, and span 0.23 eV, or 25% of r²SCAN+rVV10's value. RPBE, without dispersion, has the opposite sign to r²SCAN+rVV10."}, "relaxed_poses_above_the_lowest_in_r²SCAN+rVV10_eV": "0.00, 0.00, 0.02, 0.03, 0.04, 0.07, 0.08. These are the relaxations' own energies, before any search for a lower magnetic state.", "held_by": "2 hydrogen bonds between its O and the face's H", "shortest_distances_Å": {"its O to the face's H": 1.86}, "states": {"the surface alone": {"bonded_neighbours_Å": {"H86": "O85 0.96", "H97": "O96 0.96"}, "bader_charges_e": {"H86": 0.61, "H97": 0.61}, "work_function_eV": 3.53, "dipole_e_Å": 1.23}, "the free molecule": {"bonded_neighbours_Å": {"Mo113": "N131 1.81, C129 1.98, C127 1.98, C118 2.35, C119 2.36, C117 2.37, C114 2.38, C115 2.40", "O128": "C127 1.15", "O132": "N131 1.17"}, "bader_charges_e": {"Mo113": 1.51, "O128": -1.19, "O132": -0.44}, "homo_lumo_gap_eV": {"r²SCAN+rVV10": 2.92}}, "the bound molecule": {"bonded_neighbours_Å": {"H86": "O85 0.97", "H97": "O96 0.97", "Mo113": "N131 1.81, C127 1.97, C129 1.99, C119 2.34, C114 2.35, C118 2.36, C117 2.38, C115 2.40", "O128": "C127 1.16", "O132": "N131 1.18"}, "bader_charges_e": {"H86": 0.64, "H97": 0.63, "Mo113": 1.55, "O128": -1.2, "O132": -0.48, "sum over the atoms from the gas": 0.02}, "work_function_eV": 3.41, "dipole_e_Å": 1.29}}, "vibrations": {"method": "r²SCAN+rVV10, harmonic, with imaginary wavenumbers written as negative", "moving_atoms": "C8H9MoNO3", "zero_point_energy_less_the_reactants_eV": 0.03, "wavenumbers_per_cm": [3585, 3470, 3232, 3214, 3187, 3177, 3114, 3082, 3017, 2045, 1967, 1709, 1510, 1492, 1477, 1422, 1407, 1389, 1366, 1268, 1250, 1093, 1062, 1051, 1046, 994, 957, 944, 900, 874, 857, 808, 759, 720, 707, 663, 650, 639, 637, 627, 610, 609, 564, 474, 464, 462, 455, 398, 392, 354, 334, 317, 175, 152, 134, 118, 94, 87, 74, 57, 51, 45, 44, 24, 19, 18]}, "positions_Å": "O85 -2.59 7.48 15.37; H86 -2.68 7.55 16.34; O96 -5.18 2.99 15.37; H97 -5.26 3.05 16.33; Mo113 -2.75 4.90 19.26; C114 -0.83 4.36 18.02; C115 -0.35 4.80 19.29; C116 0.55 5.96 19.53; C117 -0.85 3.88 20.25; C118 -1.60 2.87 19.58; C119 -1.59 3.17 18.19; H120 -0.66 4.89 17.09; H121 0.35 6.76 18.82; H122 1.59 5.65 19.40; H123 0.44 6.35 20.54; H124 -0.66 3.93 21.32; H125 -2.07 2.02 20.05; H126 -2.08 2.61 17.41; C127 -4.46 4.22 18.58; O128 -5.43 3.77 18.14; C129 -3.59 5.26 21.03; O130 -4.03 5.47 22.07; N131 -3.03 6.57 18.63; O132 -3.09 7.65 18.15"}, "reactions": [{"sort": "exchange of its MeCp with the face's O–H", "equation": "O–H* + Mo(MeCp)(CO)₂(NO) → O–Mo(CO)₂(NO)* + MeCpH", "reacting_bonds": {"where_the_path's_search_began": "at an OH bonded to three Ti, with that group's own hydrogen", "bonds_to_form": ["H94–C117", "Mo113–O93"], "bonds_to_break": ["O93–H94"], "bonds_free_to_break_or_stay": ["Mo113–C114", "Mo113–C115", "Mo113–C117", "Mo113–C118", "Mo113–C119"]}, "outcome": "Two saddles were found on the path.", "doubts": ["Some of these results are doubtful; see the notes after them."], "values": [{"quantity": "barrier, from the bound molecule to the highest saddle", "eV": {"r²SCAN+rVV10": 1.46, "optB88-vdW": 1.37, "rev-vdW-DF2": 1.5, "RPBE": 2.18}, "agreement": "The slab's 3 methods with dispersion span 0.13 eV, or 9% of r²SCAN+rVV10's value."}, {"quantity": "energy of the highest saddle, from the reactants apart", "eV": {"r²SCAN+rVV10": 0.54, "optB88-vdW": 0.35, "rev-vdW-DF2": 0.69, "RPBE": 2.29}, "agreement": "The slab's 3 methods with dispersion agree on the sign, and span 0.34 eV, or 63% of r²SCAN+rVV10's value. RPBE, without dispersion, has the same sign as r²SCAN+rVV10."}, {"quantity": "energy of the path's last minimum, from the reactants apart. It lies near or above the products apart, and no barrier between the two is known", "eV": {"r²SCAN+rVV10": -0.13, "optB88-vdW": -0.32, "rev-vdW-DF2": 0.05, "RPBE": 1.38}, "agreement": "The slab's 3 methods with dispersion disagree on the sign, and span 0.37 eV, or 285% of r²SCAN+rVV10's value. RPBE, without dispersion, has the opposite sign to r²SCAN+rVV10."}, {"quantity": "reaction energy with the by-product in the gas, from the reactants apart", "eV": {"r²SCAN+rVV10": -0.25, "optB88-vdW": -0.38, "rev-vdW-DF2": -0.17, "RPBE": 0.3}, "agreement": "The slab's 3 methods with dispersion agree on the sign, and span 0.21 eV, or 84% of r²SCAN+rVV10's value. RPBE, without dispersion, has the opposite sign to r²SCAN+rVV10."}], "notes": ["Where two minima follow each other on the path, the saddle between them wasn't located. They can differ in conformation or in bonding."], "states": [{"state": "the path's start", "is": "a minimum", "energy_eV": -0.8, "lengths_Å": {"H94–C117": 2.47, "Mo113–O93": 4.08, "O93–H94": 0.97, "Mo113–C114": 2.37, "Mo113–C115": 2.4, "Mo113–C117": 2.4, "Mo113–C118": 2.38, "Mo113–C119": 2.36}, "bonded_neighbours_Å": {"O93": "H94 0.97, Ti82 2.12, Ti79 2.12, Ti83 2.14", "H94": "O93 0.97", "Mo113": "N131 1.81, C129 1.97, C127 1.99, C119 2.36, C114 2.37, C118 2.38, C117 2.40, C115 2.40", "C114": "H120 1.08, C115 1.42, C119 1.43, Mo113 2.37", "C115": "C114 1.42, C117 1.43, C116 1.49, Mo113 2.40", "C117": "H124 1.08, C115 1.43, C118 1.43, Mo113 2.40", "C118": "H125 1.08, C119 1.41, C117 1.43, Mo113 2.38", "C119": "H126 1.08, C118 1.41, C114 1.43, Mo113 2.36"}, "bader_charges_e": {"O93": -1.32, "H94": 0.6, "Mo113": 1.5, "C114": -0.15, "C115": -0.1, "C117": -0.2, "C118": -0.14, "C119": -0.14, "sum over the atoms from the gas": 0.02}, "work_function_eV": 3.41, "dipole_e_Å": 1.29}, {"state": "saddle 1", "is": "a saddle", "energy_eV": 0.3, "lengths_Å": {"H94–C117": 1.25, "Mo113–O93": 3.66, "O93–H94": 1.46, "Mo113–C114": 2.39, "Mo113–C115": 2.4, "Mo113–C117": 2.41, "Mo113–C118": 2.38, "Mo113–C119": 2.4}, "angles_deg": {"O93–H94–C117": 156, "Mo113–C117–H94": 80, "H94–O93–Mo113": 30, "C114–Mo113–O93": 103, "C115–Mo113–O93": 72, "C117–Mo113–O93": 46, "C118–Mo113–O93": 69, "C119–Mo113–O93": 101}, "imaginary_wavenumber_per_cm": 701, "bonded_neighbours_Å": {"O93": "Ti82 2.01, Ti79 2.02, Ti83 2.05", "H94": "C117 1.25", "Mo113": "N131 1.80, C129 1.99, C127 1.99, C118 2.38, C114 2.39, C115 2.40, C119 2.40, C117 2.41", "C114": "H120 1.08, C115 1.40, C119 1.44, Mo113 2.39", "C115": "C114 1.40, C117 1.48, C116 1.49, Mo113 2.40", "C117": "H124 1.11, H94 1.25, C118 1.48, C115 1.48, Mo113 2.41", "C118": "H125 1.08, C119 1.39, C117 1.48, Mo113 2.38", "C119": "H126 1.08, C118 1.39, C114 1.44, Mo113 2.40"}, "bader_charges_e": {"O93": -1.26, "H94": 0.32, "Mo113": 1.53, "C114": -0.13, "C115": -0.12, "C117": -0.3, "C118": -0.15, "C119": -0.12}, "work_function_eV": 2.87, "dipole_e_Å": 1.56}, {"state": "intermediate 1", "is": "a minimum", "energy_eV": 0.07, "lengths_Å": {"H94–C117": 1.09, "Mo113–O93": 4.55, "O93–H94": 2.07, "Mo113–C114": 2.37, "Mo113–C115": 2.44, "Mo113–C117": 2.7, "Mo113–C118": 2.38, "Mo113–C119": 2.35}}, {"state": "intermediate 2", "is": "a minimum", "energy_eV": 0.06, "lengths_Å": {"H94–C117": 1.09, "Mo113–O93": 4.61, "O93–H94": 2.27, "Mo113–C114": 2.36, "Mo113–C115": 2.42, "Mo113–C117": 2.69, "Mo113–C118": 2.39, "Mo113–C119": 2.36}}, {"state": "saddle 2", "is": "a saddle", "energy_eV": 0.54, "lengths_Å": {"H94–C117": 1.09, "Mo113–O93": 2.69, "O93–H94": 2.43, "Mo113–C114": 2.48, "Mo113–C115": 2.62, "Mo113–C117": 2.82, "Mo113–C118": 2.52, "Mo113–C119": 2.43}, "angles_deg": {"O93–H94–C117": 123, "Mo113–C117–H94": 86, "H94–O93–Mo113": 70, "C114–Mo113–O93": 121, "C115–Mo113–O93": 96, "C117–Mo113–O93": 70, "C118–Mo113–O93": 76, "C119–Mo113–O93": 108}, "imaginary_wavenumber_per_cm": 50, "bonded_neighbours_Å": {"O93": "Ti82 2.03, Ti79 2.06, Ti83 2.10", "H94": "C117 1.09", "Mo113": "N131 1.78, C129 1.99, C127 1.99, C119 2.43, C114 2.48, C118 2.52, C115 2.62", "C114": "H120 1.08, C115 1.38, C119 1.45, Mo113 2.48", "C115": "C114 1.38, C116 1.49, C117 1.50, Mo113 2.62", "C117": "H94 1.09, H124 1.11, C115 1.50, C118 1.50", "C118": "H125 1.08, C119 1.38, C117 1.50, Mo113 2.52", "C119": "H126 1.08, C118 1.38, C114 1.45, Mo113 2.43"}, "bader_charges_e": {"O93": -1.3, "H94": 0.1, "Mo113": 1.57, "C114": -0.1, "C115": -0.11, "C117": 0.0, "C118": -0.14, "C119": -0.13}, "work_function_eV": 2.91, "dipole_e_Å": 1.54}, {"state": "the path's end", "is": "a minimum", "energy_eV": -0.13, "lengths_Å": {"H94–C117": 1.1, "Mo113–O93": 2.14, "O93–H94": 3.69, "Mo113–C114": 3.71, "Mo113–C115": 3.88, "Mo113–C117": 3.26, "Mo113–C118": 2.48, "Mo113–C119": 2.9}, "bonded_neighbours_Å": {"O93": "Ti82 2.09, Ti79 2.10, Ti83 2.11, Mo113 2.14", "H94": "C117 1.10", "Mo113": "N131 1.80, C127 1.93, C129 1.98, C118 2.48, O93 2.14", "C114": "H120 1.08, C115 1.36, C119 1.45", "C115": "C114 1.36, C116 1.48, C117 1.50", "C117": "H94 1.10, H124 1.10, C115 1.50, C118 1.50", "C118": "H125 1.08, C119 1.37, C117 1.50, Mo113 2.48", "C119": "H126 1.08, C118 1.37, C114 1.45"}, "bader_charges_e": {"O93": -1.34, "H94": 0.03, "Mo113": 1.65, "C114": -0.02, "C115": -0.02, "C117": 0.0, "C118": -0.2, "C119": -0.06}, "work_function_eV": 3.4, "dipole_e_Å": 1.3}, {"state": "the surface after the step", "is": "a minimum", "lengths_Å": {"Mo113–O93": 2.27}, "bonded_neighbours_Å": {"O93": "Ti83 2.03, Ti79 2.03, Ti82 2.05, Mo113 2.27", "Mo113": "N131 1.80, C129 1.96, C127 1.98, O92 2.24, O93 2.27, O98 2.30"}, "bader_charges_e": {"O93": -1.29, "Mo113": 1.73}, "work_function_eV": 4.73, "dipole_e_Å": 0.61, "other_bonds_since_the_reactants": "O92–Mo113 and O98–Mo113 formed"}, {"state": "the leaving gas", "is": "a molecule of C₆H₈", "lengths_Å": {"H94–C117": 1.1}, "bonded_neighbours_Å": {"H94": "C117 1.10", "C114": "H120 1.08, C115 1.35, C119 1.46", "C115": "C114 1.35, C116 1.49, C117 1.50", "C117": "H94 1.10, H124 1.10, C118 1.50, C115 1.50", "C118": "H125 1.08, C119 1.35, C117 1.50", "C119": "H126 1.08, C118 1.35, C114 1.46"}, "bader_charges_e": {"H94": 0.02, "C114": -0.04, "C115": -0.03, "C117": 0.01, "C118": -0.05, "C119": -0.04}, "homo_lumo_gap_eV": {"r²SCAN+rVV10": 3.97}}], "vibrations_at_its_top": {"method": "r²SCAN+rVV10, harmonic, with imaginary wavenumbers written as negative", "moving_atoms": "C8H10MoNO5", "zero_point_energy_less_the_reactants_eV": -0.03, "wavenumbers_per_cm": [3656, 3641, 3213, 3199, 3191, 3111, 3103, 3065, 3000, 2907, 2007, 1956, 1777, 1567, 1484, 1467, 1460, 1399, 1377, 1364, 1303, 1256, 1193, 1112, 1095, 1038, 1019, 999, 947, 940, 922, 913, 855, 824, 754, 648, 637, 621, 617, 616, 614, 608, 573, 569, 556, 490, 477, 468, 444, 431, 426, 410, 401, 399, 396, 359, 339, 333, 267, 237, 176, 170, 158, 145, 130, 120, 101, 84, 73, 70, 61, 45, 37, 28, -64]}, "positions_Å": {"saddle 2": "Ti79 0.87 7.47 14.32; Ti82 3.45 5.97 14.30; Ti83 3.44 8.95 14.26; O93 2.60 7.43 15.44; H94 3.65 9.21 16.71; Mo113 2.64 6.80 18.06; C114 3.19 8.50 19.78; C115 4.08 8.87 18.80; C116 5.57 8.87 18.84; C117 3.31 9.51 17.69; C118 1.88 9.21 18.03; C119 1.83 8.72 19.31; H120 3.45 8.09 20.75; H121 5.96 8.18 19.58; H122 5.93 9.88 19.08; H123 5.97 8.63 17.85; H124 3.46 10.61 17.69; H125 1.04 9.46 17.39; H126 0.94 8.52 19.89; C127 1.26 5.46 17.56; O128 0.52 4.58 17.66; C129 3.98 5.38 17.71; O130 4.72 4.51 17.76; N131 2.42 5.95 19.60; O132 2.23 5.32 20.57", "the surface after the step": "Ti79 0.86 7.48 14.32; Ti82 3.46 5.97 14.08; Ti83 3.44 8.96 14.32; O92 2.63 4.57 15.33; O93 2.63 7.39 15.31; O98 5.08 5.97 15.32; Mo113 3.41 5.97 16.89; C127 1.76 5.90 17.98; O128 0.80 5.86 18.62; C129 4.13 4.50 17.96; O130 4.58 3.60 18.53; N131 4.13 7.17 18.02; O132 4.61 7.95 18.74"}, "notes_on_the_results": {"doubts": ["A lower electronic state turned up at intermediate 1 and intermediate 2, and was relaxed there. The path itself was followed in a higher one."]}}, {"sort": "loss of its CO to the gas", "equation": "Mo(MeCp)(CO)₂(NO) → Mo(MeCp)(CO)(NO)* + CO", "reacting_bonds": {"where_the_path's_search_began": "at an O atom bonded to three Ti", "bonds_to_form": ["Mo113–O95"], "bonds_to_break": ["Mo113–C127"]}, "outcome": "One saddle was found on the path. The product has a lower form, which a learned potential found and DFT relaxed, and the way to it wasn't calculated.", "values": [{"quantity": "barrier, from the bound molecule to the highest saddle", "eV": {"r²SCAN+rVV10": 1.76, "optB88-vdW": 1.73, "rev-vdW-DF2": 1.8, "RPBE": 2.34}, "agreement": "The slab's 3 methods with dispersion span 0.07 eV, or 4% of r²SCAN+rVV10's value."}, {"quantity": "energy of the highest saddle, from the reactants apart", "eV": {"r²SCAN+rVV10": 0.84, "optB88-vdW": 0.71, "rev-vdW-DF2": 1.0, "RPBE": 2.45}, "agreement": "The slab's 3 methods with dispersion agree on the sign, and span 0.29 eV, or 35% of r²SCAN+rVV10's value. RPBE, without dispersion, has the same sign as r²SCAN+rVV10."}, {"quantity": "reaction energy with all the products on the surface, from the reactants apart", "eV": {"r²SCAN+rVV10": 0.32, "optB88-vdW": 0.18, "rev-vdW-DF2": 0.5, "RPBE": 2.02}, "agreement": "The slab's 3 methods with dispersion agree on the sign, and span 0.32 eV, or 100% of r²SCAN+rVV10's value. RPBE, without dispersion, has the same sign as r²SCAN+rVV10."}, {"quantity": "reaction energy with the by-product in the gas, from the reactants apart", "eV": {"r²SCAN+rVV10": 0.6, "optB88-vdW": 0.5, "rev-vdW-DF2": 0.74, "RPBE": 1.85}, "agreement": "The slab's 3 methods with dispersion agree on the sign, and span 0.24 eV, or 40% of r²SCAN+rVV10's value. RPBE, without dispersion, has the same sign as r²SCAN+rVV10."}, {"quantity": "the same, with the product in its settled form", "eV": {"r²SCAN+rVV10": 0.49, "optB88-vdW": 0.38, "rev-vdW-DF2": 0.64, "RPBE": 1.89}, "agreement": "The slab's 3 methods with dispersion agree on the sign, and span 0.26 eV, or 53% of r²SCAN+rVV10's value. RPBE, without dispersion, has the same sign as r²SCAN+rVV10."}, {"quantity": "desorption energy of the by-product, which includes the surface's relaxation afterwards, with no barrier searched for", "eV": {"r²SCAN+rVV10": 0.28, "optB88-vdW": 0.32, "rev-vdW-DF2": 0.24, "RPBE": -0.17}, "agreement": "The slab's 3 methods with dispersion agree on the sign, and span 0.08 eV, or 29% of r²SCAN+rVV10's value. RPBE, without dispersion, has the opposite sign to r²SCAN+rVV10."}], "states": [{"state": "the saddle", "is": "a saddle", "energy_eV": 0.84, "lengths_Å": {"Mo113–O95": 2.57, "Mo113–C127": 2.5}, "angles_deg": {"C127–Mo113–O95": 76}, "imaginary_wavenumber_per_cm": 79, "bonded_neighbours_Å": {"O95": "Ti80 2.01, Ti75 2.02, Ti83 2.03", "Mo113": "N131 1.80, C129 1.94, C114 2.30, C115 2.32, C117 2.39, C119 2.39, C118 2.42, C127 2.50", "C127": "O128 1.14, Mo113 2.50"}, "bader_charges_e": {"O95": -1.28, "Mo113": 1.54, "C127": 1.0}, "work_function_eV": 3.75, "dipole_e_Å": 1.11}, {"state": "the path's end", "is": "a minimum", "energy_eV": 0.32, "lengths_Å": {"Mo113–O95": 2.24, "Mo113–C127": 4.34}, "bonded_neighbours_Å": {"O95": "Ti80 2.02, Ti83 2.04, Ti75 2.06, Mo113 2.24", "Mo113": "N131 1.79, C129 1.95, C114 2.29, C115 2.31, C119 2.38, C117 2.40, C118 2.44, O95 2.24", "C127": "O128 1.13"}, "bader_charges_e": {"O95": -1.31, "Mo113": 1.52, "C127": 1.2}, "work_function_eV": 3.97, "dipole_e_Å": 1.0}, {"state": "the surface after the step", "is": "a minimum", "lengths_Å": {"Mo113–O95": 2.23}, "bonded_neighbours_Å": {"O95": "Ti80 2.02, Ti83 2.04, Ti75 2.05, Mo113 2.23", "Mo113": "N131 1.79, C129 1.95, C114 2.27, C115 2.30, C119 2.38, C117 2.40, C118 2.45, O95 2.23"}, "bader_charges_e": {"O95": -1.31, "Mo113": 1.52}, "work_function_eV": 3.91, "dipole_e_Å": 1.03}, {"state": "the settled product", "bonded_neighbours_Å": {"O95": "Ti75 2.02, Ti80 2.04, Ti83 2.06, Mo113 2.25", "Mo113": "N131 1.77, C129 1.94, C119 2.27, C114 2.28, C115 2.43, C118 2.43, C117 2.50, O95 2.25"}, "bader_charges_e": {"O95": -1.3, "Mo113": 1.56}, "work_function_eV": 3.99, "dipole_e_Å": 0.99}]}], "other_sorts_that_were_searched": [{"sort": "scission of one of its C–H bonds", "equation": "Mo(MeCp)(CO)₂(NO) → C₈H₆MoNO₃* + H*, by C–H scission", "outcome": "The potential ranked it behind those above, so DFT didn't follow it."}], "rates": {"about": "Rates are by transition-state theory, from each named method's energies on r²SCAN+rVV10's structures, with a value for each temperature. The spread is the range of the methods' logarithms. rev-vdW-DF2 and optB88-vdW are close kin, so their agreement shows little. Gases are ideal, with their translation, rigid rotation, symmetry number and spin. Calculated vibrations are r²SCAN+rVV10's harmonic ones, of the whole molecule and of the surface's light atoms that it engages. A small imaginary one counts as real, and any under 50 cm⁻¹ is raised to that. Estimated vibrations come from a rule of ours, which turns a gas's rigid motions into soft vibrations and is fitted to calculated ones, so their prefactors are only typical ones. On 919 calculated states, most of them outside that fit, it misses the free energy's thermal part by 12% on average (about 13-fold in a rate at 280 °C), and by far more with bulky ligands, so it's shifted to match a like calculated state where there is one. Every site is taken to cover 0.2 nm², to match the calculated one, to ignore its neighbours and to trap each molecule that strikes it while it's empty. Desorption follows from that by detailed balance. “At once” marks a constant over kT/h, about 10¹³ s⁻¹, where this theory fails and no spread is given. A reaction's rate is how fast an unreacted site is converted for good, if that were its only reaction. A product can fall back until its by-product leaves, or until a further step uses it up, which is assumed to take a second. Only the time that a site spends unreacted is counted, so a rate can exceed that step's. The rate includes the wait for a molecule, so it can't exceed the collisions, and methods that all reach that limit may still differ on the barrier. Tunnelling, other conformers and a weakly bound molecule's free gliding are left out, so the spread isn't the whole error. These are single steps on an ideal face, and not rates of growth.", "celsius": [150, 250, 350, 450], "gas_pressure_Pa": 10, "log10_collisions_with_a_site_per_second": [4.2, 4.2, 4.1, 4.1], "the_whole_molecule": {"vibrations": "calculated", "entropy_of_adsorption_J_per_mol_K_at_250_C_and_1_bar": -195, "desorption": {"log10_prefactor_per_second_at_250_C": 18.1, "arrhenius_activation_energy_eV_at_250_C": {"r²SCAN+rVV10": 0.82, "rev-vdW-DF2": 0.7, "optB88-vdW": 0.92}, "log10_rate_constant_per_second": {"r²SCAN+rVV10": [8.4, 10.3, 11.5, 12.4], "rev-vdW-DF2": [9.8, 11.4, 12.5, "at once"], "optB88-vdW": [7.2, 9.3, 10.7, 11.7], "spread": [2.6, 2.1, 1.8, null]}}, "log10_share_of_sites_taken_if_it_did_not_react": {"r²SCAN+rVV10": [-4.2, -6.1, -7.4, -8.3], "rev-vdW-DF2": [-5.6, -7.2, -8.4, -9.1], "optB88-vdW": [-3.0, -5.1, -6.6, -7.6], "spread": [2.6, 2.1, 1.8, 1.5]}}, "reactions": [{"equation": "O–H* + Mo(MeCp)(CO)₂(NO) → O–Mo(CO)₂(NO)* + MeCpH", "vibrations": "calculated", "over_its_transition_state_from_the_bound_molecule": {"log10_prefactor_per_second_at_250_C": 12.3, "arrhenius_activation_energy_eV_at_250_C": {"r²SCAN+rVV10": 1.42, "rev-vdW-DF2": 1.46, "optB88-vdW": 1.33}, "log10_rate_constant_per_second": {"r²SCAN+rVV10": [-4.7, -1.4, 0.8, 2.4], "rev-vdW-DF2": [-5.1, -1.8, 0.5, 2.1], "optB88-vdW": [-3.6, -0.6, 1.5, 3.0], "spread": [1.5, 1.2, 1.0, 0.9]}}, "log10_reverse_rate_constant_per_second": {"r²SCAN+rVV10": [4.1, 5.6, 6.6, 7.3], "rev-vdW-DF2": [4.4, 5.8, 6.8, 7.5], "optB88-vdW": [4.2, 5.6, 6.7, 7.4], "spread": [0.3, 0.2, 0.2, 0.2]}, "log10_chance_that_a_colliding_molecule_reacts_before_it_leaves": {"r²SCAN+rVV10": [-13.1, -11.7, -10.8, -10.0], "rev-vdW-DF2": [-14.9, -13.2, -12.0, -11.1], "optB88-vdW": [-10.8, -9.9, -9.2, -8.7], "spread": [4.1, 3.3, 2.8, 2.4]}, "log10_rate_per_site_per_second_if_it_were_the_only_reaction": {"r²SCAN+rVV10": [-8.9, -7.5, -6.6, -6.0], "rev-vdW-DF2": [-10.7, -9.0, -7.9, -7.0], "optB88-vdW": [-6.6, -5.7, -5.1, -4.6], "spread": [4.1, 3.3, 2.8, 2.4]}}, {"equation": "Mo(MeCp)(CO)₂(NO) → Mo(MeCp)(CO)(NO)* + CO", "vibrations": "calculated and estimated", "over_its_transition_state_from_the_bound_molecule": {"log10_prefactor_per_second_at_250_C": 12.3, "log10_rate_constant_per_second": {"r²SCAN+rVV10": [-8.2, -4.3, -1.7, 0.3], "rev-vdW-DF2": [-8.7, -4.7, -2.0, 0.0], "optB88-vdW": [-7.9, -4.0, -1.4, 0.5], "spread": [0.8, 0.7, 0.6, 0.5]}}, "log10_rate_per_site_per_second_if_it_were_the_only_reaction": {"r²SCAN+rVV10": [-12.4, -10.5, -9.1, -8.1], "rev-vdW-DF2": [-14.3, -11.9, -10.3, -9.1], "optB88-vdW": [-10.9, -9.2, -8.0, -7.1], "spread": [3.4, 2.7, 2.3, 2.0]}}]}, "run_times": ["placing of the adsorbate's starts, by geometry alone: 5 s on 4 vCPUs (Intel Xeon).", "relaxations with a learned potential, and not DFT, 2 runs (132 atoms): 2 to 55 s each on one shared H100.", "anneals by molecular dynamics, and relaxations with a learned potential, and not DFT, 3 runs (118 to 132 atoms): 62 to 98 s each on one shared H100.", "search for poses with the learned potential PET-MAD-S 1.6.0 and D3 (132 atoms): 1,422 s on 16 vCPUs (AMD EPYC).", "r²SCAN+rVV10 relaxation, with the learned potential PET-MAD choosing the steps, 14 runs (112 to 132 atoms): 139 to 923 s each on 16 vCPUs (AMD EPYC, Intel Xeon).", "r²SCAN+rVV10 single point, with a search for lower electronic states, 17 runs (112 to 132 atoms): 655 to 3,620 s each on 16 vCPUs (AMD EPYC, Intel Xeon).", "r²SCAN+rVV10 relaxation of a molecule in the DFT code, with the learned potential PET-MAD choosing the steps (20 atoms): 102 s on 16 vCPUs (Intel Xeon).", "r²SCAN+rVV10 single point of a molecule in the DFT code, with a search for lower electronic states (20 atoms): 65 s on 16 vCPUs (AMD EPYC).", "search for the step's paths with the learned potential PET-MAD and D3(BJ), 3 runs (132 atoms): 2,797 to 4,411 s each on 32 vCPUs (AMD EPYC, Intel Xeon).", "r²SCAN+rVV10 search for saddles and their ends in the DFT code, with the learned potential PET-MAD choosing the steps, 2 runs (132 atoms): 8,668 to 11,489 s each on 32 vCPUs (AMD EPYC, Intel Xeon).", "r²SCAN+rVV10 relaxation, with the learned potential PET-MAD choosing the steps, 2 runs (132 atoms): 625 to 1,072 s each on 32 vCPUs (Intel Xeon).", "r²SCAN+rVV10 single point, with a search for lower electronic states, 2 runs (132 atoms): 1,156 to 1,406 s each on 32 vCPUs (Intel Xeon).", "r²SCAN+rVV10 relaxation of a molecule in the DFT code, with the learned potential PET-MAD choosing the steps, 2 runs (2 to 14 atoms): 21 to 22 s each on 8 vCPUs (AMD EPYC, Intel Xeon).", "r²SCAN+rVV10 single point of a molecule in the DFT code, with a search for lower electronic states, 2 runs (2 to 14 atoms): 25 to 38 s each on 8 vCPUs (AMD EPYC, Intel Xeon).", "rev-vdW-DF2 single point of a molecule in the DFT code, with a search for lower electronic states (20 atoms): 19 s on 16 vCPUs (AMD EPYC).", "optB88-vdW single point of a molecule in the DFT code, with a search for lower electronic states (20 atoms): 22 s on 16 vCPUs (AMD EPYC).", "RPBE single point of a molecule in the DFT code, with a search for lower electronic states (20 atoms): 14 s on 16 vCPUs (AMD EPYC).", "rev-vdW-DF2 single point of a molecule in the DFT code, with a search for lower electronic states, 2 runs (2 to 14 atoms): 20 to 38 s each on 8 vCPUs (Intel Xeon).", "optB88-vdW single point of a molecule in the DFT code, with a search for lower electronic states, 2 runs (2 to 14 atoms): 22 to 38 s each on 8 vCPUs (Intel Xeon).", "RPBE single point of a molecule in the DFT code, with a search for lower electronic states, 2 runs (2 to 14 atoms): 13 to 19 s each on 8 vCPUs (Intel Xeon).", "rev-vdW-DF2 single point, with a search for lower electronic states, 3 runs (112 to 132 atoms): 385 to 1,505 s each on 16 vCPUs (AMD EPYC, Intel Xeon).", "optB88-vdW single point, with a search for lower electronic states, 3 runs (112 to 132 atoms): 299 to 1,357 s each on 16 vCPUs (AMD EPYC, Intel Xeon).", "RPBE single point, with a search for lower electronic states, 3 runs (112 to 132 atoms): 316 to 1,568 s each on 16 vCPUs (AMD EPYC, Intel Xeon).", "rev-vdW-DF2 single points on 5 structures in the DFT code, with a search for lower electronic states (132 atoms): 2,227 s on 16 vCPUs (AMD EPYC).", "optB88-vdW single points on 5 structures in the DFT code, with a search for lower electronic states (132 atoms): 5,174 s on 16 vCPUs (Intel Xeon).", "RPBE single points on 5 structures in the DFT code, with a search for lower electronic states (132 atoms): 3,635 s on 16 vCPUs (Intel Xeon).", "rev-vdW-DF2 single points on 4 structures in the DFT code, with a search for lower electronic states (132 atoms): 1,912 s on 16 vCPUs (AMD EPYC).", "optB88-vdW single points on 4 structures in the DFT code, with a search for lower electronic states (132 atoms): 1,858 s on 16 vCPUs (AMD EPYC).", "RPBE single points on 4 structures in the DFT code, with a search for lower electronic states (132 atoms): 2,213 s on 16 vCPUs (AMD EPYC).", "r²SCAN+rVV10 force constants by finite differences in the DFT code, 22 runs (20 to 132 atoms): 604 to 9,504 s each on 16 vCPUs (AMD EPYC, Intel Xeon).", "r²SCAN+rVV10 force constants by finite differences in the DFT code (14 atoms): 682 s on 8 vCPUs (Intel Xeon)."]}